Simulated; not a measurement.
{"formula": "C7H6Cl2N4", "space_group": "P2_1/c", "property": "Bader charges", "method": {"name": "r²SCAN+rVV10, with Bader's analysis of the density", "program": "our DFT code", "known_error": "In our tests on over 100 crystals, our DFT code's and VASP's mean charges of an element differed by 0.01 e in the median, and by about 0.3 e at most, in perchlorates, where our DFT code's match a calculation with all the electrons."}, "notes": ["Sites are numbered by element in the order of the structure's list, and are given only where an element's atoms differ by 0.05 e or more.", "A Bader charge is not an oxidation state: in a salt it's usually smaller, and in an alloy it also counts how the atoms share the space.", "Our own script averages the atoms' charges, and gives any maximum of the density on a bond between two like atoms of a non-metal or metalloid to those atoms.", "The remaining notes are on the crystal's structure and ground state.", "In a crystal of molecules, the gap in r²SCAN+rVV10 was typically 35 to 45% narrower than by G₀W₀ in our tests."], "structure": {"cell": {"a": 4.127, "b": 10.005, "c": 21.21, "beta": 98.42}, "sites": [["C", "4e", 0.0611, 0.0022, 0.418], ["C", "4e", 0.0725, 0.0125, 0.9248], ["C", "4e", 0.1717, 0.0027, 0.1258], ["C", "4e", 0.1542, 0.1389, 0.4378], ["C", "4e", 0.1704, 0.1426, 0.9438], ["C", "4e", 0.2816, 0.1366, 0.1513], ["C", "4e", 0.3112, 0.6176, 0.6553], ["H", "4e", 0.1573, 0.2154, 0.1216], ["H", "4e", 0.1809, 0.5678, 0.9532], ["H", "4e", 0.2032, 0.0113, 0.5908], ["H", "4e", 0.1988, 0.5719, 0.4496], ["H", "4e", 0.2301, 0.1488, 0.2001], ["H", "4e", 0.5456, 0.1496, 0.1531], ["N", "4e", 0.0108, 0.2481, 0.9107], ["N", "4e", 0.2315, 0.74, 0.6387], ["N", "4e", 0.3879, 0.1742, 0.4842], ["N", "4e", 0.4001, 0.19, 0.9887], ["Cl", "4e", 0.2059, 0.5389, 0.8433], ["Cl", "4e", 0.3892, 0.1036, 0.7794]], "relaxed_in": "r²SCAN+rVV10", "starting_structure": "a measured one from the Crystallography Open Database"}, "values": {"mean_charges_e": {"C": 0.41, "H": 0.1, "N": -0.76, "Cl": -0.23}, "charges_of_unlike_sites_e": {"C1": 0.11, "C2": 0.01, "C3": 0.04, "C4": 1.03, "C5": 0.94, "C6": 0.0, "C7": 0.76, "H1": 0.05, "H2": 0.15, "H3": 0.12, "H4": 0.17, "H5": 0.06, "H6": 0.05, "N1": -0.91, "N2": -0.69, "N3": -0.72, "N4": -0.71, "Cl1": -0.28, "Cl2": -0.18}, "mean_basin_volumes_Å3": {"C": 8.4, "H": 6.2, "N": 13.6, "Cl": 29.9}}, "ground_state": {"method": "r²SCAN+rVV10", "program": "our DFT code", "energy_above_hull_meV_per_atom": 360, "magnetic_order": "none"}, "notes_on_the_results": {"notes": ["The basins leave out 3% of the cell, where the density is under 0.001 electrons per bohr³.", "The remaining notes are on the crystal's structure and ground state.", "Its volume ends 6% smaller than in the measured structure from which it began. The calculation leaves out thermal and zero-point expansion."]}, "run_times": {"this_property": ["Our DFT code, r²SCAN+rVV10 single point with Bader charges (76 atoms, 48 k-points): 93 s on 16 vCPUs (Intel Xeon)."]}}